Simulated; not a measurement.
{"formula": "CaCo3P2", "space_group": "C2/m", "property": "relaxed structure and formation energy", "method": {"name": "r²SCAN", "program": "dft", "known_error": "On magnetic metals in our tests, it missed measured formation enthalpies by 0.08 eV per atom and volumes by 2% on average. Its competing phases and elements may have used any of our builds. Put on one zero, their energies agreed within 0.13 meV per atom in nine of ten, but about one magnetic run in fifty ended in another state."}, "notes": ["A learned potential took the relaxation's first steps, and DFT finished it. No distortion of lower symmetry was looked for, except any that an order of spins or orbitals brings, so the crystal may be unstable against one.", "The hull is built from a list of measured and predicted phases of these elements, in the same method. Most of those were relaxed by a learned potential and then loosely by DFT, which in a few left the potential's cell as it was.", "In our tests the cohesive energies of 22 transition metals missed by 0.4 eV per atom on average, and a compound carries its elements' errors in proportion.", "The states at the Fermi level are averaged over about 0.1 eV.", "A label such as Ca1 counts that element's sites, in the structure's order.", "The formation energy is relative to fcc Ca, ferromagnetic fcc Co (lower in r²SCAN than its usual form) and black P (measured enthalpies usually start from red P or else from white P, which lies higher).", "Our list of phases has no other structure of this formula, so none was compared.", "r²SCAN puts the magnetic metals Cr, Fe and Co too low in energy beside many of their compounds, so one that has been made can seem unstable, most of all where that element is among its competing phases. In our tests, the formation energies of CoSb, Co₂P, Zr₂Co, HfCo₂, FeGe, FeSi and Cr₃Si lay about 0.1 to 0.2 eV per atom above measured ones, but those of Pt's alloys with Cr or Fe (CrPt₃, FePt, FePt₃ and Fe₃Pt) lay about as far below.", "r²SCAN can give a metal moments that are too large, or that the real one lacks, and can choose the wrong order."], "values": {"formation_energy_eV_per_atom": -0.668, "energy_above_hull_meV_per_atom": 47, "cohesive_energy_eV_per_atom": 4.51, "band_gap_eV": 0.0, "states_at_fermi_level_per_eV_per_atom": 0.46, "unenhanced_sommerfeld_coefficient_mJ_per_K2_per_mol_of_atoms": 1.07, "density_g_per_cm3": 5.87, "volume_Å3_per_atom": 13.15, "magnetic_order": "ferrimagnetic", "kind_of_order_is_decided_in_this_method": true, "net_moment_μB_per_formula_unit": 0.24, "dimensions_of_bonding": 3, "is_polar": false, "nearest_neighbours_Å": {"Co–P": 2.15, "Ca–P": 2.82}, "neighbours": {"Ca1 and Ca2": "6 P at 2.82 to 2.91 Å [more P from 3.67 Å]", "Co1": "4 P (2 at 2.24 and 2 at 2.39 Å) and 4 Co at 2.56 Å", "Co2 and Co5": "4 P at 2.15 to 2.34 Å and 5 Co at 2.41 to 2.59 Å", "Co3": "4 P (1 at 2.16, 2 at 2.27 and 1 at 2.29 Å) and 5 Co (1 at 2.41, 2 at 2.58 and 2 at 2.59 Å) [CoP₄ tetrahedron, angles 106 to 118°]", "Co4": "4 P (1 at 2.28, 2 at 2.38 and 1 at 2.51 Å) and 3 Co (1 at 2.59 and 2 at 2.67 Å) [CoP₄ tetrahedron, uneven bonds, angles 99 to 113°]", "P1": "6 Co at 2.27 to 2.38 Å and 3 Ca (1 at 2.86 and 2 at 2.91 Å)", "P2": "7 Co at 2.15 to 2.34 Å and 2 Ca at 2.85 Å", "P3": "5 Co at 2.22 to 2.51 Å and 4 Ca (2 at 2.82 and 2 at 2.89 Å)"}, "shortest_distances_of_other_pairs_Å": {"Ca–Co": 2.93, "Ca–Ca": 3.62}, "lowest_mixture_of_other_formulas": [{"formula": "CaCo2P2", "space_group": "I4/mmm", "share_of_atoms": 0.833, "formation_energy_eV_per_atom": -0.858, "structure_is_from": "the Materials Project"}, {"formula": "Co", "share_of_atoms": 0.167}], "energy_above_that_mixture_meV_per_atom": 47}, "structure": {"cell": {"a": 14.815, "b": 3.624, "c": 9.16, "beta": 105.74}, "sites": [["Ca", "2a", 0, 0, 0], ["Ca", "4i", 0.1544, 0, 0.6991], ["Co", "2d", 0, 0.5, 0.5], ["Co", "4i", 0.0489, 0, 0.3399], ["Co", "4i", 0.2179, 0, 0.3985], ["Co", "4i", 0.3185, 0, 0.0325], ["Co", "4i", 0.371, 0, 0.7848], ["P", "4i", 0.1975, 0, 0.1413], ["P", "4i", 0.3592, 0, 0.5456], ["P", "4i", 0.4735, 0, 0.2304]], "relaxed_in": "r²SCAN", "before_relaxation": {"source": "a calculated one from the Alexandria database", "space_group": "C2/m", "cell": {"a": 14.892, "b": 3.649, "c": 9.136, "beta": 106.74}, "sites": [["Ca", "2a", 0, 0, 0], ["Ca", "4i", 0.1572, 0, 0.7017], ["Co", "2d", 0, 0.5, 0.5], ["Co", "4i", 0.0457, 0, 0.3364], ["Co", "4i", 0.2167, 0, 0.3966], ["Co", "4i", 0.3204, 0, 0.0302], ["Co", "4i", 0.3723, 0, 0.7875], ["P", "4i", 0.1967, 0, 0.1318], ["P", "4i", 0.3597, 0, 0.546], ["P", "4i", 0.4681, 0, 0.2249]]}}, "notes_on_the_results": {"notes": ["Through its 6 P, Ca1 shares edges with 4 Ca and 10 Co, and corners with 8 Ca (Ca–P–Ca 140 to 143°) and 12 Co. Through its 6 P, Ca2 shares faces with 2 Ca, edges with 1 Ca and 11 Co, and corners with 4 Ca (Ca–P–Ca 140 to 143°) and 14 Co. Through its 4 P, each Co shares edges with 3 to 5 Ca and 3 to 7 Co, and corners with 3 to 6 Ca and 6 to 13 Co (Co–P–Co 99 to 147°).", "The relaxed crystal is itself among the listed phases, one from Alexandria."]}, "run_times": {"relaxation_and_ground_state": ["The learned potential PET-OMat, first guess at the structure, which DFT may not use (18 atoms): 9 s on 4 vCPUs (AMD EPYC).", "r²SCAN single point, with its SCF unconverged (18 atoms, 60 k-points, spin-polarised): 3.8 min on 4 vCPUs (AMD EPYC).", "r²SCAN single point (18 atoms, 60 k-points, spin-polarised): 3.0 min on 16 vCPUs (AMD EPYC).", "r²SCAN relaxation, 2 runs (spin-polarised): 38 s (36 atoms, 90 k-points, 5 steps) and 45 s (18 atoms, 180 k-points, 6 steps) on 16 vCPUs (AMD EPYC).", "r²SCAN single point, 57 runs: from 12 s (18 atoms, 240 k-points, light settings) to 80 s (36 atoms, 120 k-points, spin-polarised, light settings) on 16 vCPUs, summing to 39 min.", "r²SCAN single point with band energies (18 atoms, 432 k-points, bands at 282 k-points, spin-polarised): 76 s on 16 vCPUs (AMD EPYC).", "Together these used 12 vCPU-hours."]}}